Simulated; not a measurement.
{"formula": "Ba3Sn5", "space_group": "Cmcm", "property": "surface energy and work function", "of": {"face": "(0 0 1)", "terminations": ["half a plane of Sn, with 2 Ba at 0.69 Å beneath it as cut", "half a plane of Sn, with BaSn3 at 2.11 Å beneath it as cut"]}, "method": {"name": "r²SCAN on a slab", "program": "dft", "known_error": "In our r²SCAN tests, work functions were 0.2 eV too low on average and up to 0.7 (37 faces of 16 crystals), and five elements' mean surface energies within 21% of measurement; compounds' are untested."}, "notes": ["The surface stress is rough: in our test on one face of a metal, it went from 0.8 to 1.9 N/m with the mesh and the thickness.", "The cut leaves half of one plane on each side, and a face that ends in a whole plane can have very different values.", "The cut breaks 19.7 Ba–Sn (3.52 to 3.85 Å) and 3.0 Sn–Sn (3.00 to 3.12 Å) bonds per nm², for the two new faces together.", "The slab's two sides differ, so its energy and stress are their means, and any pair of numbers is in the order of the terminations.", "The slab is bare and stoichiometric. A learned potential (PET-OMat) chose its cut and starting positions, from which r²SCAN relaxed it, with its middle held. A reconstruction may have been missed, and no other thickness was tried.", "The values leave out spin–orbit coupling."], "structure": {"cell": {"a": 11.116, "b": 9.123, "c": 11.231}, "sites": [["Ba", "4c", 0, 0.1506, 0.25], ["Ba", "8e", 0.2946, 0, 0], ["Sn", "4c", 0, 0.5542, 0.25], ["Sn", "8f", 0, 0.194, 0.5618], ["Sn", "8g", 0.1906, 0.7876, 0.25]], "relaxed_in": "r²SCAN", "starting_structure": "a measured one from the Crystallography Open Database", "slab": {"atoms": 32, "thickness_A": 11.2, "surface_cell": {"a": 7.19, "b": 14.38, "gamma": 78.7}}}, "values": {"mean_surface_energy_J_per_m2": 0.6, "work_function_eV": [2.74, 3.66], "mean_tensile_surface_stress_averaged_over_directions_N_per_m": 0.5, "outer_atoms_move_out_from_slab_middle_A": [{"Sn": -0.17}, {"Sn": -0.03}]}, "ground_state": {"method": "r²SCAN", "program": "dft", "energy_above_hull_meV_per_atom": 11, "magnetic_order": "none"}, "notes_on_the_results": {"notes": ["Another cut of this face gives 0.65 J/m², as the mean of its two sides.", "Another cut of this face gives 0.64 J/m²."]}, "run_times": {"this_property": ["The learned potential PET-OMat, first guess at the structure, which DFT may not use (16 atoms): 8 s on 4 vCPUs (AMD EPYC).", "The learned potential PET-OMat, screening and relaxations of candidate slabs, 3 runs (at most 112 atoms): from 26 s (1 face) to 4.1 min (14 faces) on 16 vCPUs (Intel Xeon), summing to 5.2 min.", "r²SCAN relaxation in a fixed cell (32 atoms, 18 k-points, cell with vacuum, 5 steps): 51 s on 16 vCPUs (AMD EPYC).", "r²SCAN relaxation in a fixed cell (32 atoms, 24 k-points, cell with vacuum, 5 steps): 4 s on one H100 GPU.", "r²SCAN single point (32 atoms, 40 k-points, cell with vacuum): 4 s on one H100 GPU.", "r²SCAN single point, 3 runs: from 3.1 min (16 atoms, 440 k-points) to 4.4 min (32 atoms, 40 k-points, cell with vacuum) on 4 vCPUs (Intel Xeon), summing to 11 min.", "r²SCAN relaxation in a fixed cell, 4 runs (cell with vacuum): from 74 s (16 atoms, 36 k-points, 5 steps) to 3.0 min (32 atoms, 18 k-points, 9 steps) on 16 vCPUs, summing to 7.6 min.", "r²SCAN single point, 6 runs: from 32 s (16 atoms, 384 k-points) to 4.5 min (32 atoms, 32 k-points, cell with vacuum) on 16 vCPUs (Intel Xeon), summing to 10 min.", "Together these used 7.1 vCPU-hours and 9 s of an H100.", "These runs were for 6 cuts of its faces together."]}}